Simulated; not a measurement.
{"formula": "Tl2PbCuF6", "space_group": "P-1", "property": "effective masses", "method": {"name": "r²SCAN without spin–orbit coupling or phonons, as the bare bands' conductivity masses, averaged over each edge's carriers at 300 K", "program": "The DFT code and BoltzTraP2 26.3.1"}, "notes": ["A carrier's mass is the harmonic mean over directions.", "The distance to the next band is the least at one k-point, among the states within 0.1 eV of the edge.", "The moments are held in their order, which a real crystal may have lost at 300 K. Another order, even of nearly the same energy, can halve or double a heavy mass.", "Values are capped at 50 mₑ. A heavier mass is only rough, and the interpolation's noise can make it far too light.", "The remaining notes are on the crystal's structure and ground state.", "r²SCAN can choose the wrong magnetic order, or give one to a crystal that really has none."], "caution": "Some of these results are doubtful; see the notes after them.", "structure": {"cell": {"a": 6.05, "b": 6.017, "c": 6.191, "alpha": 116.08, "beta": 118.27, "gamma": 90.14}, "sites": [["Tl", "2i", 0.2597, 0.7327, 0.5023], ["Pb", "1a", 0, 0, 0], ["Cu", "1e", 0.5, 0.5, 0], ["F", "2i", 0.2212, 0.6591, 0.9782], ["F", "2i", 0.3003, 0.293, 0.5025], ["F", "2i", 0.3261, 0.222, 0.9844]], "relaxed_in": "r²SCAN", "starting_structure": "a calculated one from the Alexandria database"}, "values": {"electron_mass_mₑ": 11, "electron_masses_by_direction_mₑ": {"at 2° from b": 4.0, "at 12° from a": "over 50", "at 12° from the normal to the ab plane": "over 50"}, "electron_density_of_states_mass_mₑ": 11, "effective_density_of_conduction_states_at_300_K_per_cm3": 9.2e+20, "distance_to_the_next_conduction_band_of_its_spin_eV": 1.81, "hole_mass_mₑ": 3.6, "hole_masses_by_direction_mₑ": {"at 23° from the normal to the ab plane": 1.7, "at 15° from b": 6.0, "at 5° from [10−1]": 12}, "hole_density_of_states_mass_mₑ": 3.9, "effective_density_of_valence_states_at_300_K_per_cm3": 2e+20, "distance_to_the_next_valence_band_of_its_spin_eV": 0.58}, "ground_state": {"method": "r²SCAN", "program": "dft", "energy_above_hull_meV_per_atom": 47, "magnetic_order": "antiferromagnetic"}, "notes_on_the_results": {"notes": ["Electrons: 4.05 mₑ at 2° from b, 68 at 12° from a and 150 at 12° from the normal to the ab plane, with a harmonic mean of 11.2. Their density-of-states mass, with all bands and valleys, is 11.1 mₑ. At the edge's own wavevector, the next band of its spin lies 2.71 eV higher. Among the states within 0.1 eV of the edge, that vertical distance falls to about 1.81 eV.", "The gap of these bands, 1.39 eV, is well under HSE06's, 4.10, but HSE06 can overstate the gaps of such compounds, so either may be the nearer.", "The magnetic cell is twice as large as the crystal's primitive cell. That folds the bands, so the next band can be the same one, brought from another wavevector.", "The remaining notes are on the crystal's structure and ground state.", "Without a U, the gap in r²SCAN of a compound with moments on an open d shell can be several times too narrow."], "on_the_method": {"known_error": "We have no test on magnets or on bands as narrow as its electrons' and holes', whose masses depend strongly on the functional, and whose real carriers often hop as small polarons."}}, "run_times": {"this_property": ["r²SCAN single point with band energies, 5 runs (20 atoms, 108 k-points, spin-polarised): from 57 s (bands at 86 k-points) to 1.8 min (bands at 320 k-points) on 16 vCPUs (Intel Xeon), summing to 6.8 min.", "BoltzTraP2, band interpolation and Boltzmann transport (20 atoms, 4 bands, 576 irreducible k-points): 5 s on 4 vCPUs (AMD EPYC).", "Together these used 1.8 vCPU-hours."]}}